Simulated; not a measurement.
{"formula": "MoSi2", "space_group": "P6_222", "property": "surface energy and band edges", "of": {"face": "(1 0 -1 0)", "terminations": ["half a plane of Si, with Mo at 0.65 Å beneath it as cut", "half a plane of Si, with Si at 0.65 Å beneath it as cut"]}, "method": {"name": "r²SCAN on a slab, with HSE06 for the band edges that are marked so", "program": "dft", "known_error": "In our tests on ten faces, ionisation energies were on average 0.4 eV off in HSE06 and 0.8 in r²SCAN, and up to 1.1 and 1.7 too low (MgO), and seven faces' affinities 0.3 and 0.4 eV off on average, and up to 0.9 and 1.2; the surface energy is untested."}, "notes": ["The band edges given are the crystal's own.", "Broken Si–Si bonds may be left dangling, and a face that rebonds can have a far lower energy and other band edges.", "The surface stress is rough: in our test on one face of a metal, it went from 0.8 to 1.9 N/m with the mesh and the thickness.", "The cut leaves half of one plane on each side, and a face that ends in a whole plane can have very different values.", "The cut breaks 33.2 Mo–Si (2.57 to 2.67 Å), 19.9 Si–Si (2.55 to 2.67 Å) and 6.6 Mo–Mo (3.17 Å) bonds per nm², for the two new faces together.", "The slab's two sides differ, so its energy and stress are their means, and any pair of numbers is in the order of the terminations.", "The slab is bare and stoichiometric. A learned potential (PET-OMat) chose its cut and starting positions, from which r²SCAN relaxed it, with its middle held. A reconstruction may have been missed.", "The remaining notes are on the crystal's structure and ground state.", "A real form can lie above another if it is made at high pressure or temperature. DFT can also misrank two forms, as r²SCAN puts rutile above anatase, and hcp Co above bcc.", "In an intermetallic compound, boride, carbide or silicide of a transition metal, the gap in r²SCAN can be too wide as well as too narrow."], "caution": "Some of these results are doubtful; see the notes after them.", "values": {"mean_surface_energy_J_per_m2": 2.29, "ionisation_energy_eV": [4.22, 4.34], "electron_affinity_eV": [4.06, 4.18], "ionisation_energy_hse06_eV": [4.28, 4.36], "electron_affinity_hse06_eV": [3.74, 3.82], "work_function_eV": [4.55, 4.67], "mean_tensile_surface_stress_averaged_over_directions_N_per_m": 2.7, "outer_atoms_move_out_from_slab_middle_A": [{"Si": 0.01}, {"Si": -0.15}]}, "measured": ["Measured on MoSi2 (I4/mmm): work function 4.5 eV.", "Measured on MoSi2 (I4/mmm): work function 4.73 eV.", "Measured on MoSi2 (I4/mmm): work function 4.5 eV (approximate mid-value of reported values)."], "structure": {"cell": {"a": 4.584, "c": 6.576}, "sites": [["Mo", "3c", 0.5, 0, 0], ["Si", "6i", 0.1639, 0.3278, 0]], "relaxed_in": "r²SCAN", "starting_structure": "a calculated one from the Materials Project", "slab": {"atoms": 90, "thickness_A": 19.8, "surface_cell": {"a": 4.58, "b": 13.15, "gamma": 90.0}}}, "ground_state": {"method": "r²SCAN", "program": "dft", "energy_above_hull_meV_per_atom": 30, "magnetic_order": "none"}, "notes_on_the_results": {"notes": ["The slab has no gap, because its faces have states of their own or charge passes between them. Moments or a larger reconstruction could open a gap and lower the energy.", "In the slab's middle the Fermi level lies 0.3 eV under the crystal's gap. In a thick crystal, charge would pass between the face and the inside and bend the bands, so the ionisation energy and the affinity may be too low by about as much.", "HSE06 was run on a mesh that is coarse for a slab with no gap, so its band edges are less sure.", "Another cut of this face gives 2.43 J/m², as the mean of its two sides.", "Another cut of this face gives 2.41 J/m².", "The remaining notes are on the crystal's structure and ground state.", "The crystal lies 30 meV per atom above another structure of this formula, a measured one (COD 1010282) in space group I4/mmm."]}, "run_times": {"this_property": ["The learned potential PET-OMat, first guess at the structure, which DFT may not use (9 atoms): 7 s on 4 vCPUs (AMD EPYC).", "The learned potential PET-OMat, screening and relaxations of candidate slabs, 3 runs (at most 128 atoms): from 55 s (1 face) to 3.0 min (14 faces) on 16 vCPUs, summing to 5.0 min.", "r²SCAN relaxation in a fixed cell, 2 runs (18 atoms, cell with vacuum): 17 s (64 k-points, 4 steps) and 19 s (25 k-points, 5 steps) on 4 vCPUs.", "r²SCAN relaxation in a fixed cell, 16 runs (cell with vacuum): from 14 s (27 atoms, 20 k-points, 5 steps) to 2.4 min (90 atoms, 25 k-points, 6 steps) on 16 vCPUs, summing to 16 min.", "r²SCAN single point, 9 runs: from 8 s (18 atoms, 25 k-points, cell with vacuum) to 1.9 min (9 atoms, 1,836 k-points) on 4 vCPUs, summing to 4.9 min.", "r²SCAN single point, 23 runs: from 16 s (54 atoms, 9 k-points, cell with vacuum) to 3.8 min (90 atoms, 60 k-points, cell with vacuum) on 16 vCPUs (AMD EPYC), summing to 30 min.", "HSE06 single point with band energies (9 atoms, 144 k-points, bands at 1 k-point): 22 s on 16 vCPUs (AMD EPYC).", "r²SCAN single point with band energies, 2 runs (9 atoms, bands at 1 k-point): 5 s (245 k-points) and 6 s (144 k-points) on 4 vCPUs (AMD EPYC).", "HSE06 single point, 6 runs (cell with vacuum): from 92 s (18 atoms, 25 k-points) to 23 min (36 atoms, 15 k-points) on 16 vCPUs (AMD EPYC), summing to 86 min.", "Together these used 37 vCPU-hours.", "These runs were for 6 cuts of its faces together."]}}